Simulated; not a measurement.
{"formula": "YScSb", "space_group": "I4/mmm", "property": "optical response and colour of a metal", "method": {"name": "r²SCAN+rVV10", "program": "dft", "known_error": "In our tests on 21 metals, its reflectance near 633 nm missed the measured one by 4 percentage points in the median, but by 19 to 28 in copper, TiN and AuAl₂, and in an earlier test by 38 in VN."}, "notes": ["The spectrum is that of independent particles, without local fields or spin–orbit coupling. The free electrons' damping isn't calculated, but taken as 0.1 eV. The transitions between bands are smeared by 0.1 eV, and their lifetimes, which would smooth peaks and dips, are left out.", "A reflectance is a flat surface's at normal incidence, and the colour is that of its mirror reflection in daylight. They and ε are means over polarisations. The film is free-standing and has that mean ε, and the sunlight is AM1.5G. The sphere is far smaller than the wavelength, and a value for a range is a mean over photon energy. The dip is the lowest clear local minimum from 390 to 750 nm, and its place is only rough.", "These are the figures of the magnetic order that is given, and can change much with that order. The plasma energy and colour can be far off if the moments are false.", "The lowest plasmon is taken as the first energy at which ε₁ rises through zero with an ε₂ under 2, or under 5 if that zero is sharp. The strongest peak of energy loss can lie far higher. Over 8 eV ε₁ often grazes zero, so the plasmon can be many eV wide, and another zero could have counted. Its energy hasn't been tested against measurement.", "The remaining notes are on the crystal's structure and ground state.", "r²SCAN+rVV10 can give a metal moments that are too large, or that the real one lacks, and can choose the wrong order."], "caution": "The crystal's structure or ground state is in some doubt; see the notes after the results.", "structure": {"cell": {"a": 4.335, "c": 16.368}, "sites": [["Y", "4e", 0, 0, 0.1766], ["Sc", "4c", 0, 0.5, 0], ["Sb", "4e", 0, 0, 0.3689]], "relaxed_in": "r²SCAN+rVV10", "starting_structure": "a calculated one from the Open Quantum Materials Database"}, "values": {"unscreened_plasma_energy_of_free_electrons_eV": 2.87, "least_unscreened_plasma_energy_over_polarisations_eV": 2.21, "polarisation_of_plasmon_and_onset": "across c", "lowest_plasmon_eV": 14.79, "interband_onset_eV": null, "reflectance_percent": {"450 nm": 39, "550 nm": 32, "633 nm": 33, "650 nm": 34}, "permittivity_at_633_nm": {"ε1": 3.8, "ε2": 8.1}, "dip_in_reflectance": {"wavelength_nm": 580, "reflectance_percent": 31}, "interband_ε2": {"0.5 eV": 16, "0.75 eV": 14, "1 eV": 20, "1.25 eV": 18, "1.5 eV": 13, "2 eV": 7.7, "3 eV": 13, "5 eV": 9.6}, "colour_CIELAB": {"L*": 63, "a*": 4, "b*": -8, "C*": 9}, "sunlight_absorbed_by_an_opaque_piece_percent": 58, "daylight_through_a_10_nm_film_percent": 46, "width_of_hyperbolic_range_eV": 0.0, "absorption_of_a_small_sphere_in_water_um2_per_um3": {"400 to 700 nm": 13, "700 to 1350 nm": 8.5}, "mean_interband_ε2_from_800_to_2500_nm": 16}, "ground_state": {"method": "r²SCAN+rVV10", "program": "dft", "energy_above_hull_meV_per_atom": 22, "magnetic_order": "ferromagnetic"}, "notes_on_the_results": {"notes": ["The free electrons' plasma energy is 2.87 eV (3.1 across c and 2.2 along c). The plasmon is given for light polarised across c, where the crystal conducts best. That polarisation's ε₁ first rises through zero at 0.79 eV, but with an ε₂ of 15 that is too damped to count as a plasmon. The lowest zero that is sharp, or has little loss, is the plasmon at 14.79 eV.", "Up to 8 eV, the mean ε₂ of the transitions between bands has local peaks of 20 at 1.1 eV, 13 at 3.0 eV and 11 at 4.5 eV. For light polarised across c, the ε₂ of the transitions between bands is already over 1 at 0.3 eV, the lowest energy that is looked at, so no onset is given. A clear window, in which it stays under 1 just above the plasmon, is looked for only where the plasmon lies under 5 eV.", "Between 0.5 and 5 eV, a small sphere of it in water absorbs with its most prominent peak at 3.48 eV, where its cross-section for each volume is 31 μm² per μm³ and ε is 1.1 + 7.3i for the polarisation that absorbs most. By 5 eV that cross-section has risen further, to 47. The sphere's plasmon needs ε₁ near −3.5 and a small ε₂.", "From 5.07 eV to 6.28 eV, ε₁ is negative for one polarisation and positive for another, and that is the widest of several such stretches. But to count as hyperbolic it has to be larger in size than ε₂ in both, and no such range is 0.05 eV wide. Within that stretch it comes nearest at 5.40 eV, where ε is −1.0 + 8.7i across c and 0.98 + 7.9i along c.", "The remaining notes are on the crystal's structure and ground state.", "The crystal lies 22 meV per atom above another structure of this formula, one built by analogy with a form of TbScSb, in space group P4/nmm."]}, "run_times": {"this_property": ["r²SCAN+rVV10 single point with independent-particle optics (6 atoms, 576 k-points, 103 bands, k·p interpolation between the k-points, spin-polarised): 1.7 min on 4 vCPUs (AMD EPYC)."]}}